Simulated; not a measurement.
{"formula": "SrAu10In2", "space_group": "Fmmm", "property": "electric field gradients and quadrupole couplings", "method": {"name": "r²SCAN", "program": "dft", "known_error": "These runs use's own PAW data, which differ from the ground state's."}, "notes": ["The gradients are for atoms at rest. Vzz is the tensor's principal value of largest size. A coupling is the size of eQVzz/h, for the isotope's tabulated quadrupole moment Q (Stone, IAEA, INDC(NDS)-0833, 2021). A site's number counts its element's sites in the structure's order.", "Spin–orbit coupling is left out, which can move the gradients at and beside Au and In. In our tests it moved some heavy elements' by next to nothing, and Bi's in Bi₂Se₃ by over half."], "caution": "Some of these results are doubtful; see the notes after them.", "values": {"sites": {"Sr": {"Vzz_1e21_V_per_m2": 1.94, "asymmetry": 0.52, "isotope": "87Sr", "quadrupole_coupling_size_MHz": 14.3, "highest_NQR_line_MHz": 2.34}, "Au1": {"Vzz_1e21_V_per_m2": 19.8, "asymmetry": 0.54, "Vzz_axis": "at 72° to its shortest bond (to Au)", "isotope": "197Au", "quadrupole_coupling_size_MHz": 262, "highest_NQR_line_MHz": 137}, "Au2": {"Vzz_1e21_V_per_m2": -18.8, "asymmetry": 0.01, "Vzz_axis": "at 24° to its shortest bond (to Au)", "isotope": "197Au", "quadrupole_coupling_size_MHz": 249, "highest_NQR_line_MHz": 125}, "Au3": {"Vzz_1e21_V_per_m2": -12.5, "asymmetry": 0.76, "Vzz_axis": "at 24° to its shortest bond (to Au)", "isotope": "197Au", "quadrupole_coupling_size_MHz": 166, "highest_NQR_line_MHz": 90.4}, "In": {"Vzz_1e21_V_per_m2": 3.32, "asymmetry": 0.98, "isotope": "115In", "quadrupole_coupling_size_MHz": 62.0, "highest_NQR_line_MHz": 9.49}}}, "structure": {"cell": {"a": 5.879, "b": 12.657, "c": 14.123}, "sites": [["Sr", "4a", 0, 0, 0], ["Au", "8e", 0.25, 0.25, 0], ["Au", "16m", 0, 0.1092, 0.3918], ["Au", "16m", 0, 0.1732, 0.1681], ["In", "8d", 0.25, 0, 0.25]], "relaxed_in": "r²SCAN", "starting_structure": "a guess, made by putting other elements into a known structure and scaling its cell"}, "ground_state": {"method": "r²SCAN", "program": "dft", "energy_above_hull_meV_per_atom": 62, "magnetic_order": "none"}, "notes_on_the_results": {"notes": ["By Löwdin's projections in the DFT code, Au1's d orbitals hold 9.74 electrons, and dxy + dx²−y² − (dxz + dyz)/2 − dz² is −0.02, with z along the axis of Vzz; Au2's d orbitals hold 9.73 electrons, and dxy + dx²−y² − (dxz + dyz)/2 − dz² is +0.05, with z along the axis of Vzz; Au3's d orbitals hold 9.76 electrons, and dxy + dx²−y² − (dxz + dyz)/2 − dz² is +0.04, with z along the axis of Vzz. These counts move charge from anions to cations, so they compare only between sites with like neighbours, and to about 0.03 electron. A positive imbalance makes Vzz more positive, but uneven p orbitals, which aren't counted, often outweigh it.", "The gradient at Au1, Au2 and Au3 is less sure than the known error says. Those of linear gold(I) were 11 to 38% too small, and those of square-planar gold(III) up to 1.9 mm/s off, most of all where the measured one is near zero.", "At Sr and In, a coarser mesh of k-points may change the gradient by up to a quarter, or by 0.04 × 10²¹ V/m² where it is small.", "Where the asymmetry is near 1, Vzz's sign and axis say little."]}, "run_times": {"this_property": ["r²SCAN single point with electric field gradients (13 atoms, 864 k-points): 2.1 min on 4 vCPUs (Intel Xeon).", "r²SCAN single point with electric field gradients on a coarser k-mesh as a check (13 atoms, 360 k-points): 76 s on 4 vCPUs (Intel Xeon).", "r²SCAN single point (13 atoms, 320 k-points): 36 s on 16 vCPUs (Intel Xeon).", "Together these used 23 vCPU-minutes."]}}